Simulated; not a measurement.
{"formula": "Nb4SnC2Bi", "space_group": "P-6m2", "property": "Mössbauer parameters", "of": {"nucleus": "119Sn"}, "method": {"name": "r²SCAN", "program": "dft", "known_error": "In our tests its isomer shifts missed 27 measured ones by 0.12 mm/s on average, and its splittings were typically a quarter off, and too large for tin(II)."}, "notes": ["The parameters are for atoms at rest. Velocities are for the γ ray of 23.87 keV. The splitting has the sign of eQVzz, for the excited level's tabulated quadrupole moment Q of −132 mb (Stone, IAEA, INDC(NDS)-0833, 2021).", "The isomer shift is against CaSnO₃ or SnO₂, from the density at the nucleus by a straight line that is fitted to the measured shifts of 27 sites. How well it ranks similar crystals hasn't been tested.", "Spin–orbit coupling is left out, which can move the gradients at and beside Sn and Bi. In our tests it moved some heavy elements' by next to nothing, and Bi's in Bi₂Se₃ by over half."], "structure": {"cell": {"a": 3.335, "c": 13.585}, "sites": [["Nb", "2g", 0, 0, 0.3285], ["Nb", "2h", "1/3", "2/3", 0.1672], ["Sn", "1a", 0, 0, 0], ["C", "2i", "2/3", "1/3", 0.2492], ["Bi", "1d", "1/3", "2/3", 0.5]], "relaxed_in": "r²SCAN", "starting_structure": "a calculated one from the Open Quantum Materials Database"}, "values": {"sites": {"Sn": {"isomer_shift_mm_per_s": 1.98, "quadrupole_splitting_mm_per_s": 2.17, "Vzz_1e21_V_per_m2": -26.2, "asymmetry": 0, "Vzz_axis": "along c"}}}, "ground_state": {"method": "r²SCAN", "program": "dft", "energy_above_hull_meV_per_atom": 83, "magnetic_order": "none"}, "notes_on_the_results": {"notes": ["By Löwdin's projections, Sn's valence shell holds 1.38 s and 2.78 p electrons, of which the p orbital along the axis of Vzz holds 1.14 electrons, and the two across it 0.82 each on average. These counts move charge from anions to cations, so they compare only between sites with like neighbours, and to about 0.03 electron. In our tests such counts followed large changes of a gradient, but not always those of about 10%. In a few test crystals an s electron was worth about +3.6 mm/s of shift, and a p electron −0.4."]}, "run_times": {"this_property": ["r²SCAN single point with electric field gradients (8 atoms, 3,456 k-points): 30 s on 16 vCPUs (Intel Xeon).", "r²SCAN single point with electric field gradients (8 atoms, 1,805 k-points): 36 s on 4 vCPUs (Intel Xeon).", "r²SCAN single point (8 atoms, 900 k-points): 36 s on 4 vCPUs (Intel Xeon).", "Together these used 13 vCPU-minutes."]}}